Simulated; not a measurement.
{"fragment": "CCHC(C)CHCHCC", "formula": "C8H3", "covered_by": "CO*, 4 in the cell, or 3.9 a nm²", "face": "Ru(0001)", "about": "Part of a network of reactions for the thermal atomic layer deposition of Ru on itself. The slab was cut from the crystal at rev-vdW-DF2's lattice (a = 2.711, c = 4.276 Å), and is 6.4 Å thick, with its lowest 50% of atoms held. In rev-vdW-DF2's tests of this slab with Cl, CO and an adatom, a finer k-mesh than the energies' moved an energy of adsorption by up to 0.01 eV (0.5%), a wider cell (where the site was the same) by 0.01 eV (0.6%), and more held layers by 0.07 eV (3.3%), where the percentages are of those energies' mean size.", "method": "Plane-wave PAW DFT in our DFT code. rev-vdW-DF2 made the structures and vibrations, from starts that learned potentials proposed, and r²SCAN+rVV10, optB88-vdW and RPBE are single points on those structures. optB88-vdW is close kin to rev-vdW-DF2, so their agreement shows little. RPBE has no dispersion, so it binds large fragments too weakly, to the slab and to each other. A star marks what is adsorbed. Energies are electronic, with no zero-point energy unless they say so. PET-MAD ran with D3 dispersion. The slab is Ru64, with its lowest 32 atoms held, in a cell of 1.02 nm² by 25 Å, with a dipole correction. Its k-mesh is 2×2 shifted for structures and 3×3 shifted for energies, which are extrapolated from a Gaussian smearing of 0.2 eV. Each energy had a search for lower electronic states. rev-vdW-DF2's also tested for a magnet, and the other methods have spin only where it found one. In a bond or a structure the slab's atoms are marked (s) and the layer's (l), and z is from the slab's highest atom under the layer alone. Atoms count as bonded within 1.22 times the sum of their covalent radii plus 0.1 Å, and hollows of different stacking aren't told apart. Wavenumbers are with the slab held still, so by the reduced mass the stretch of a bond to one of its atoms is too low, by up to about half where that atom is much the lighter. The layer is held still too, so the stretch of a heavy atom's bond to one of its light atoms can be several times too low. The layer's copies are spectators, and whatever the equation names is added to them. Every structure has that same count, which stay whole on the slab but are arranged anew, and its energy is taken against the layer alone, as its own search arranged it, which needn't be the lowest way. What is added can squeeze the spectators into the rest of a small cell, which can cost more than on a wide face at this coverage. Only a metal atom that is added, bare or in a complex, may bond to spectators, and not if one of its ligands is their like. Any other bond to one counts as another species, and so as another step. Whether such a layer would form, or last at a process's temperature, isn't tested here.", "the_layer_alone_in_rev-vdW-DF2": {"copies_by_their_bonds": {"C to 1 Ru": 4}}, "known_errors": ["Against 9 binding energies of H, O and small molecules on Ru, Rh and Ir, derived from measurements, the mean absolute error was 0.33 eV (29% of the mean size) in rev-vdW-DF2, 0.49 (43%) in r²SCAN+rVV10, 0.33 (29%) in optB88-vdW and 0.29 (25%) in RPBE. In rev-vdW-DF2, all of them were too strong. RPBE's error is mostly that of NH₃ and two alkanes, which it binds too weakly or not at all. In rev-vdW-DF2, 7 differences between them of over 0.2 eV (0.61 on average) were 25% off, and 100% had the right sign. So rev-vdW-DF2 missed our pass mark (0.2 eV and 25%, with differences under 50% off and 85% right in sign). Trends between faces are barely tested. No measured case had a halogen, a precursor or a large ligand, or was on Mo or a compound.", "That check is of clean faces. Among spectators only two values were checked, water's binding among O on Ru and CO's barrier to burning among O on Rh (with 0.44 of a layer, against the measured 0.5), and the mean absolute error was 0.18 eV (20% of the mean size) in rev-vdW-DF2, 0.33 (37%) in r²SCAN+rVV10, 0.18 (21%) in optB88-vdW and 0.27 (30%) in RPBE. These are too few for a pass.", "A lower arrangement may exist. A fragment that is no step's reactant has seldom had such a start.", "Of 161 random states and tops on covered faces, a search twice as long from another seed found one lower by over 0.1 eV for 29 (18%), by 1.12 eV at most, and only a higher one for 25. It found one for 1 of the 2 that had none.", "In 14 random cases with no spin in the narrower cells, VASP's r²SCAN+rVV10 gave the saddles' heights over their two ends within 0.008 eV of this program's on average (1.0% of their mean size), and 0.04 eV at worst."], "search": "The learned potential PET-MAD relaxed 72 starts, and then 32 changes to the lowest. Some were set aside, as it broke up (13 starts). Another learned potential relaxed the lowest again. DFT relaxed 5 of the proposed structures.", "reaction": "8 CH4(g) → CCHC(C)CHCHCC* + 14.5 H2(g)", "its_energy_eV": {"covered": {"rev-vdW-DF2": 8.49, "r²SCAN+rVV10": 9.58, "optB88-vdW": 8.7, "RPBE": 11.54, "range": "3.05 eV, 32% of their mean size (1.09 eV without RPBE)", "signs": "agree"}, "clean": {"rev-vdW-DF2": 8.21, "r²SCAN+rVV10": 9.13, "optB88-vdW": 8.53, "RPBE": 11.11}}, "rise_from_the_clean_face_eV": {"rev-vdW-DF2": 0.28, "r²SCAN+rVV10": 0.45, "optB88-vdW": 0.17, "RPBE": 0.43, "range": "0.28 eV, 84% of their mean size (0.28 eV without RPBE)", "signs": "agree"}, "in_rev-vdW-DF2": {"bonded": "C to 3 Ru (×3); C to 2 Ru; C to 1 Ru (×2)", "bonded_on_the_clean_face": "C to 3 Ru (×4); C to 1 Ru (×4)", "bonds_to_the_slab_Å": {"C1–Ru(s)": [1.93, 2.15, 2.25], "C2–Ru(s)": [2.24, 2.28], "C7–Ru(s)": [2.38], "C8–Ru(s)": [2.01, 2.02, 2.04], "C9–Ru(s)": [2.37], "C11–Ru(s)": [2.0, 2.03, 2.06]}, "own_bonds_Å": {"C1–C2": 1.34, "C2–C3": 1.43, "C3–C5": 1.36, "C5–C7": 1.45, "C7–C8": 1.44, "C7–C9": 1.47, "C9–C11": 1.42}, "bader_charge_e": -1.5, "bader_charges_e": {"C1": -0.43, "C2": -0.28, "C3": 0.05, "C5": 0.02, "C7": -0.04, "C8": -0.47, "C9": -0.07, "C11": -0.47}, "work_function_eV": {"the_layer_alone": 5.94, "with_it": 5.28}, "wavenumbers_cm-1": "131 200 224 235 276 317 336 341 384 447 478 487 522 546 574 634 734 754 785 891 914 971 1106 1147 1182 1241 1332 1365 1537 1564 3046 3047 3064", "to_the_nearest_spectators_Å": ["C1–C(l) 3.14", "C5–C(l) 3.37", "C8–C(l) 3.39"], "structure_Å": "C1 0.00 0.00 1.32; C2 0.10 1.27 1.76; C3 0.15 1.97 3.00; H4 0.28 1.33 3.89; C5 0.13 3.32 3.17; H6 0.34 3.71 4.16; C7 -0.14 4.29 2.13; C8 -1.23 4.24 1.19; C9 0.57 5.59 2.11; H10 1.31 5.82 2.89; C11 0.06 6.53 1.19; Ru(s) 0.02 -1.32 -0.08; Ru(s) -1.26 1.07 -0.07; Ru(s) 1.40 1.09 -0.06; Ru(s) 0.13 3.39 -0.06; Ru(s) -2.62 3.41 -0.02; Ru(s) -1.34 5.79 -0.08; Ru(s) 1.48 5.72 -0.07; Ru(s) 0.07 8.12 -0.03; C(l) 2.92 -1.02 1.85; C(l) 3.22 3.39 1.82; C(l) -4.24 5.65 1.84"}, "run_times": ["a search for a fragment's layers with the learned potential PET-MAD (104 atoms): 2,716 s on 16 vCPUs (AMD EPYC).", "anneals by molecular dynamics, and relaxations with a learned potential, and not DFT (72 atoms): 202 s on one shared H100.", "relaxations with a learned potential, and not DFT, 2 runs (72 to 83 atoms): 1 to 3 s each on one shared H100.", "rev-vdW-DF2 relaxation of a slab in our DFT code, 9 runs (72 to 83 atoms): 74 to 734 s each on 16 vCPUs (AMD EPYC, Intel Xeon).", "rev-vdW-DF2 single point on a slab in our DFT code, with a search for lower electronic states, 4 runs (72 to 83 atoms): 30 to 381 s each on 16 vCPUs (AMD EPYC, Intel Xeon).", "a search for a fragment's poses with the learned potential PET-MAD (75 atoms): 595 s on 16 vCPUs (AMD EPYC).", "a search for a fragment's poses among spectators with the learned potential PET-MAD (83 atoms): 283 s on 16 vCPUs (AMD EPYC).", "r²SCAN+rVV10 single point on a slab in our DFT code, with a search for lower electronic states, 2 runs (72 to 83 atoms): 233 to 470 s each on 16 vCPUs (AMD EPYC, Intel Xeon).", "optB88-vdW single point on a slab in our DFT code, with a search for lower electronic states, 2 runs (72 to 83 atoms): 66 to 67 s each on 16 vCPUs (AMD EPYC).", "RPBE single point on a slab in our DFT code, with a search for lower electronic states, 2 runs (72 to 83 atoms): 43 to 63 s each on 16 vCPUs (AMD EPYC, Intel Xeon).", "rev-vdW-DF2 force constants of an adsorbate by finite differences in our DFT code, 2 runs (83 atoms): 544 to 1,083 s each on 16 vCPUs (AMD EPYC, Intel Xeon)."]}